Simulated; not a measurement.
{"formula": "HfZrSeS5", "space_group": "Pm", "property": "refractive index and optical absorption", "method": {"name": "r²SCAN+rVV10 by independent particles, moved to HSE06's gap, without excitons, local fields, phonons or spin–orbit coupling", "program": "dft", "known_error": "In our tests on 54 crystals with direct gaps over 1.2 eV, it missed the refractive index measured below the gap by 3% on average, while Abbe numbers were about a quarter too high, and absorption near the edge was often only half the measured."}, "notes": ["Local fields would lower the index and the absorption most for light polarised perpendicular to its layers. In our tests on four layered semiconductors, that index less the one within the layers was 0.2 to 0.6 too high, so a large birefringence may be half the real one, and a small one many times too small or of the wrong sign.", "The onsets share the error of HSE06's gap. In our tests on 150 semiconductors to which it gave 1 to 4 eV, HSE06 missed the measured gap by 0.3 eV on average, and was up to about 1 eV too narrow in ionic ones.", "Coordinates of k are in the reciprocal axes of the conventional cell.", "The remaining notes are on the crystal's structure and ground state.", "The gap in r²SCAN+rVV10 is typically 20 to 30% too narrow, by our tests."], "caution": "Some of these results are doubtful; see the notes after them.", "structure": {"cell": {"a": 5.131, "b": 3.636, "c": 9.22, "beta": 97.88}, "sites": [["Hf", "1a", 0, 0, 0], ["Zr", "1b", 0.4267, 0.5, 0.6975], ["Se", "1a", 0.1695, 0, 0.504], ["S", "1a", 0.4755, 0, 0.9024], ["S", "1a", 0.6064, 0, 0.5358], ["S", "1b", 0.246, 0.5, 0.1679], ["S", "1b", 0.8415, 0.5, 0.171], ["S", "1b", 0.9516, 0.5, 0.7989]], "relaxed_in": "r²SCAN+rVV10", "starting_structure": "a calculated one, made by putting other elements into a structure from the Materials Project or the Crystallography Open Database and relaxing it with the learned potential PET-OMat"}, "values": {"refractive_index_at_long_wavelengths": 2.79, "electronic_permittivity": 7.8, "refractive_index_at_589_nm": 3.11, "refractive_index_at_589_nm_by_polarisation": {"perpendicular to the ab plane": 2.8, "along b": 3.15, "along a": 3.35}, "birefringence_at_long_wavelengths": 0.386, "birefringence_at_589_nm": 0.552, "abbe_number": null, "onset_of_direct_absorption_at_1_per_μm_eV": 2.18, "onset_above_band_gap_eV": 0.41, "onset_of_direct_absorption_at_10_per_μm_eV": 2.76, "direct_absorption_at_589_nm_per_μm": 0.7, "efficiency_of_an_ideal_solar_cell_0.5_μm_thick_by_direct_absorption_percent": 18.7}, "ground_state": {"method": "r²SCAN+rVV10", "program": "dft", "energy_above_hull_meV_per_atom": 10, "magnetic_order": "none"}, "notes_on_the_results": {"notes": ["Every transition is moved up by 0.51 eV, which makes the least direct gap 1.88 eV, as in HSE06. The band gap in HSE06 is 1.77 eV, and without phonons nothing is absorbed between the two.", "The transition across r²SCAN+rVV10's least direct gap, at a point near k = (0.06, 0, 0.29), is weak: its Kane energy 2|p|²/m is 0.08 eV, as a mean over polarisations. The first transition at that point whose mean Kane energy is 1 eV or more lies 0.95 eV higher.", "Direct absorption that is under 1 per μm, but can still matter in a thick piece, begins at the least direct gap of 1.88 eV.", "Some polarisation reaches 1 per μm at 1.89 eV, and at 2.33 eV all of them do, a spread of 0.44 eV. The first polarisation lies along b and the last at 19° from c, 90° apart. In between, the strongest absorption falls back to 1.7 per μm, at 2.11 eV.", "Up to 9 eV, the mean ε₂, smoothed, has a peak of 13 at 5.2 eV.", "Light of 589 nm lies above the direct gap, so the index there is the real part of a complex one, which we haven't tested and which can change fast with the wavelength. The mean index rises by 0.2398 from 656 to 486 nm, for an Abbe number of 8.8, which doesn't count, since the crystal absorbs at or near those wavelengths.", "Sunlight (AM1.5G) offers 20.4 mA/cm² above the band gap of 1.77 eV, of which a film 500 nm thick on a mirror, with no reflection at its front, absorbs 13.8 by direct transitions. With only the radiative loss of a perfect absorber with that gap, a film's efficiency would be 18.7%.", "The remaining notes are on the crystal's structure and ground state.", "The crystal's relaxation moved far from the starting structure."]}, "run_times": {"this_property": ["HSE06 single point with band energies (8 atoms, 96 k-points, bands at 7 k-points): 42 s on 16 vCPUs (AMD EPYC).", "r²SCAN+rVV10 single point with independent-particle optics, 2 runs (8 atoms, 120 k-points): 34 s (1 k-point for the optics, 22 empty bands) and 7.9 min (43 empty bands) on 4 vCPUs (AMD EPYC).", "Together these used 45 vCPU-minutes."]}}